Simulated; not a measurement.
{"title": "Selective deposition: a molecule's loss from a full layer of PhPO₃H₂ [phenylphosphonic acid] on bare Cu(111), by heat", "notation": "A star marks what is bound to the surface. Where an atom or a bond is called the face's, it may be the layer's.", "scope": "Only a few sorts of loss were searched, and “the by-product” is whatever leaves the layer. The molecule's going back as it came isn't among them. What a scission leaves on the metal wasn't followed further. No other isomer of what leaves was searched.", "series": [{"series": "Selective deposition: a molecule's loss from a layer of PhPO₃H₂ [phenylphosphonic acid] on each surface, by heat", "what_changes": "the surface"}, {"series": "Selective deposition: a molecule's loss from a layer of each inhibitor on bare Cu(111), by heat", "what_changes": "the inhibitor"}], "method": {"slab": "The slab was cut from the bulk crystal, with 4 atomic layers. The lowest 2 are held at the bulk's places. Its pattern was then repeated in a wider cell. It carries a layer of PC₆H₆O₃ from PhPO₃H₂, held by O–Cu bonds (PhPO₃H₂ → PC₆H₆O₃* + ½ H₂), with 7 in the cell, or 4.7 per nm². Learned potentials proposed that packing, and it's full by our own criterion. For each sort of loss up to three molecules were tried, from the half that the potential finds better held (or the nearest pairs, for a disulfide), and the easiest is given. A weaker one may go sooner, and the last ones later. For this record DFT relaxed all but the 54 held atoms of the slab's 220 (Cu₁₀₈P₇C₄₂H₄₂O₂₁), in a periodic cell of 13.08 by 13.08 Å at 120° (1.48 nm²) that is 30 Å high.", "dft": "Plane-wave PAW DFT, with a cutoff of 540 eV (around which the plane waves fade out), a 2×2 mesh of k-points shifted from Γ by 0.5 and 0.5 of a step, Gaussian smearing of 0.2 eV and a dipole correction. Structures were converged on r²SCAN+rVV10's own forces, to 0.03 eV/Å unless a doubt says otherwise, by our optimiser, in which a learned potential only chooses the next point. Each energy is then a single point with a search for lower electronic states, magnetic ones included. The values in optB88-vdW, rev-vdW-DF2 and RPBE are such single points on r²SCAN+rVV10's structures, and not those methods' own minima or saddles. RPBE has no dispersion term, so can put a state that dispersion binds, as it does a large adsorbed molecule, far too high.", "search_for_reactions": "The sorts of reaction were chosen by rule, from the molecule's groups and the face's sites. Each was searched with the potential PET-MAD (PET-MAD-S 1.6, learned from r²SCAN without spin), with D3(BJ) added, from many conformers at a few sites of each kind, by climbing from half-made bonds and by driving them. DFT followed the likeliest paths of the likeliest sorts, going by their tops and by how firmly their products are held. A product is its own path's, and a lower one may lie at another site. A saddle has a negative curvature in DFT, and was followed down on both sides. No barrier was searched for between the layer and a path's own start. A lower path, or another reaction altogether, may exist.", "warnings": "The optimiser's points go through the program's interface for dynamics, which can warn of a trajectory's energy whenever the search jumps to an unrelated structure. A real change of electronic state at a given structure shows against its single point, and is then listed as a doubt.", "states": "All of these are r²SCAN+rVV10's, unless a key names another method. An atom's number is its place in the cell, and a bonded neighbour is any atom within about 1.3 times the sum of the covalent radii, which at a saddle can be a mere contact. Energies count from the surface before the step, with any arriving gas far away. An imaginary wavenumber is from DFT's curvature along a direction that the optimiser's model gave, so its size is a lower limit. The dipole is the whole cell's, and is positive where its positive end is on top. Lists of vibrations hold the other atoms still, and so can give a smaller imaginary one. Positions are those of the molecule and the atoms that hold it, with the vacuum along +z."}, "known_errors": ["This method's transition states missed our check against measurements: r²SCAN+rVV10 put 18 of 19, mostly of small molecules on silicon and metals, lower against the gas than experiments do, and was off by 0.38 eV on average (76% of their mean size, or 3.7 decades in a rate at 250 °C), and rev-vdW-DF2 by 0.30 eV (59%). A second check judged r²SCAN+rVV10's mean errors by pass marks that we fixed beforehand. Its measurements are mostly of small molecules, and its desorptions mostly of weakly bound ones, near 200 K. The 55 free-energy barriers to desorption from metals were 22% off, mostly too high, which passes, but is no better than guessing one value for all (rev-vdW-DF2 was 30% off, mostly too low, and misses). Without Au and Ag r²SCAN+rVV10's error is 32%, which would miss. The 31 on bare oxides and graphite were 18% off, which passes (rev-vdW-DF2 was 29% off, and misses). The 20 prefactors of desorption were 1.5 decades off, mostly too high, which only just passes, but is no better than guessing one value for all. The 16 free-energy barriers to a first reaction on metals were 26% off, mostly too low, which misses (rev-vdW-DF2 was 26% off, mostly too low, and misses). The 14 free-energy barriers to a layer's decomposition on metals were 51% off, mostly too high, which misses, and is no better than guessing one value for all (rev-vdW-DF2 was 50% off, and misses). The worst was four times too high, in a perfect layer that left its fragments no free site, and 3 more layers gave no value. The 10 chances that a precursor reacts at a collision were 4.2 decades off, too high in 8, which misses, and is no better than guessing one value for all (rev-vdW-DF2 was 4.0 decades off, too high in 8, and misses). About half of those references are our estimates from the dose that saturates a face, whereas the calculation is for its best site. The 12 chances that H₂ or CH₄ reacts at a collision with a metal were 1.6 decades off, too high in 12, which passes (rev-vdW-DF2 was 1.0 decades off, too high in 10, and passes). The 43 full layers' densities were 27% off, which misses. On metals the outcome was right for 42 of 43 molecules that react on heating, and 18 of 27 that leave whole, which misses. Another 5 of its slowest cases hadn't ended. No rate was checked for a precursor of Mo, Ru or Hf, on a native oxide, or for any precursor on a layer.", "Outside the rates, energies are electronic ones, extrapolated to no smearing, with no zero-point, thermal or entropy terms and no spin–orbit coupling. They hold for this slab and coverage, and the slab's size wasn't varied for this case.", "The layer is one small, perfect patch, and its neighbours' rearranging adds noise to every energy. A molecule beside a gap, a step or an earlier loss may go much sooner. One that has made further bonds to the face or to its neighbours, which this layer leaves out, may go much later.", "These are calculated steps on ideal slabs, and no forecast of whether or where a film grows, even where the methods agree. A rule that we built on such steps called 22 of 50 published cases of selective deposition rightly (44%), where always saying “no selectivity” gets 25."], "doubts": ["An acid's layer on a metal may also decompose by C–H scission, which wasn't searched, and so may go far sooner than this.", "Some of these results are doubtful; see the notes after them."], "reactions": [{"sort": "P–O scission, with which other bonds in the layer change too", "equation": "2 PC₆H₆O₃* → PC₆H₆O₂* + PC₆H₅O₃* + HO*", "reacting_bonds": {"where_the_path's_search_began": "with the P brought to a Cu atom bonded to nine Cu and one O, for the first molecule that was tried", "bonds_to_break": ["P174–O176"], "pairs_that_the_search_drew_together": ["P174–Cu100"]}, "outcome": "One saddle was found on the path.", "values": [{"quantity": "energy of the highest saddle, from the surface before it", "eV": {"r²SCAN+rVV10": 2.5, "optB88-vdW": 2.65, "rev-vdW-DF2": 2.53, "RPBE": 3.06}, "agreement": "The slab's 3 methods with dispersion agree on the sign, and span 0.15 eV, or 6% of r²SCAN+rVV10's value. RPBE, without dispersion, has the same sign as r²SCAN+rVV10."}, {"quantity": "reaction energy with all the products on the surface, from the surface before it", "eV": {"r²SCAN+rVV10": 2.16, "optB88-vdW": 2.23, "rev-vdW-DF2": 2.21, "RPBE": 2.63}, "agreement": "The slab's 3 methods with dispersion agree on the sign, and span 0.07 eV, or 3% of r²SCAN+rVV10's value. RPBE, without dispersion, has the same sign as r²SCAN+rVV10."}], "states": [{"state": "the path's start", "is": "a minimum", "energy_eV": 0.0, "lengths_Å": {"P174–O176": 1.53, "P174–Cu100": 3.15}}, {"state": "the saddle", "is": "a saddle", "energy_eV": 2.5, "lengths_Å": {"P174–O176": 2.03, "P174–Cu100": 2.43}, "imaginary_wavenumber_per_cm": 147, "bonded_neighbours_Å": {"Cu100": "P174 2.43, 9 Cu at 2.47 to 2.62", "P174": "O173 1.56, O175 1.63, O176 2.03, C177 1.84, Cu100 2.43, Cu95 2.62", "O176": "H215 0.98, P174 2.03, Cu96 2.05"}, "bader_charges_e": {"Cu100": 0.12, "P174": 2.53, "O176": -1.18}, "work_function_eV": 3.22, "dipole_e_Å": 1.4, "other_bonds_since_the_reactants": "Cu95–P174, Cu96–O176, Cu102–O208 and O176–H215 formed, and O207–H215 parted"}, {"state": "the path's end", "is": "a minimum", "energy_eV": 2.16, "lengths_Å": {"P174–O176": 2.9, "P174–Cu100": 2.31}, "bonded_neighbours_Å": {"Cu100": "O176 2.02, P174 2.31, Cu99 2.51, Cu95 2.57, Cu96 2.64, Cu82 2.64, Cu104 2.71", "P174": "O173 1.55, O175 1.60, C177 1.81, Cu100 2.31, Cu99 2.48, Cu95 2.72", "O176": "H215 0.97, Cu96 1.92, Cu100 2.02"}, "bader_charges_e": {"Cu100": 0.46, "P174": 2.4, "O176": -1.18}, "work_function_eV": 3.25, "dipole_e_Å": 1.38, "other_bonds_since_the_reactants": "Cu96–O176, Cu99–P174, Cu104–O207, Cu108–O173 and O176–H215 formed, and Cu68–Cu100, Cu72–Cu100, Cu73–Cu100 and O207–H215 parted"}], "vibrations_at_its_top": {"method": "r²SCAN+rVV10, harmonic, with imaginary wavenumbers written as negative", "moving_atoms": "HCuO3P", "zero_point_energy_less_the_reactants_eV": -0.06, "wavenumbers_per_cm": [3377, 1060, 904, 886, 836, 541, 499, 423, 396, 341, 309, 290, 275, 187, 176, 156, 141, -126]}, "positions_Å": {"the saddle": "Cu95 -3.74 8.83 12.06; Cu96 -1.49 10.01 12.22; Cu100 -1.60 7.52 12.22; O173 -3.98 6.45 14.04; P174 -2.95 7.61 14.24; O175 -4.02 8.84 14.29; O176 -1.58 9.10 14.05; C177 -2.45 7.28 15.97; H215 -0.74 8.62 14.24", "the path's end": "Cu82 -1.48 5.09 12.17; Cu95 -3.68 8.80 12.01; Cu96 -1.52 10.04 12.07; Cu99 -3.58 6.28 12.08; Cu100 -1.65 7.58 13.01; Cu104 0.64 6.36 12.26; O173 -4.78 6.50 13.92; P174 -3.55 7.35 14.31; O175 -4.18 8.81 14.52; O176 -1.54 9.41 13.88; C177 -3.04 6.90 15.99; H215 -0.64 9.64 14.15"}, "notes_on_the_results": {"doubts": ["By the path's end, O207–H215 parted too. The energies include that."]}}], "rates": {"about": "Rates are by transition-state theory, from each named method's energies on r²SCAN+rVV10's structures, with a value for each temperature. The spread is the range of the methods' logarithms. rev-vdW-DF2 and optB88-vdW are close kin, so their agreement shows little. Gases are ideal, with their translation, rigid rotation, symmetry number and spin. Calculated vibrations are r²SCAN+rVV10's harmonic ones, of the whole molecule and of the surface's light atoms that it engages. A small imaginary one counts as real, and any under 50 cm⁻¹ is raised to that. Estimated vibrations come from a rule of ours, which turns a gas's rigid motions into soft vibrations and is fitted to calculated ones, so their prefactors are only typical ones. On 919 calculated states, most of them outside that fit, it misses the free energy's thermal part by 12% on average (about 13-fold in a rate at 280 °C), and by far more with bulky ligands, so it's shifted to match a like calculated state where there is one. “At once” marks a constant over kT/h, about 10¹³ s⁻¹, where this theory fails and no spread is given. A reaction's rate is how fast an unreacted site is converted for good, if that were its only reaction. A product can fall back until its by-product leaves, or until a further step uses it up, which is assumed to take a second. Only the time that a site spends unreacted is counted, so a rate can exceed that step's. Tunnelling, other conformers and a weakly bound molecule's free gliding are left out, so the spread isn't the whole error. These are single steps on an ideal face, and not rates of growth.", "celsius": [150, 250, 350, 450], "reactions": [{"equation": "2 PC₆H₆O₃* → PC₆H₆O₂* + PC₆H₅O₃* + HO*", "note": "By r²SCAN+rVV10 at 150 °C its product mostly falls back, so its rate rests on the assumed further step, and would be higher if that is quicker, as when its parts move apart on the metal or one of them desorbs.", "vibrations": "calculated and estimated", "over_its_transition_state": {"log10_prefactor_per_second_at_250_C": 13.6, "arrhenius_activation_energy_eV_at_250_C": {"r²SCAN+rVV10": 2.5, "rev-vdW-DF2": 2.52, "optB88-vdW": 2.64}, "log10_rate_constant_per_second": {"r²SCAN+rVV10": [-16.1, -10.5, -6.6, -3.8], "rev-vdW-DF2": [-16.5, -10.7, -6.8, -4.0], "optB88-vdW": [-17.9, -11.9, -7.8, -4.8], "spread": [1.8, 1.4, 1.2, 1.0]}}, "log10_reverse_rate_constant_per_second": {"r²SCAN+rVV10": [8.8, 9.7, 10.3, 10.8], "rev-vdW-DF2": [9.1, 9.9, 10.5, 10.9], "optB88-vdW": [8.0, 9.0, 9.7, 10.3], "spread": [1.1, 0.9, 0.8, 0.6]}, "log10_rate_of_first_reaching_its_product_per_site_per_second": {"r²SCAN+rVV10": [-16.1, -10.5, -6.6, -3.8], "rev-vdW-DF2": [-16.5, -10.7, -6.8, -4.0], "optB88-vdW": [-17.9, -11.9, -7.8, -4.8], "spread": [1.8, 1.4, 1.2, 1.0]}, "log10_rate_per_site_per_second": {"r²SCAN+rVV10": [-25.0, -20.2, -16.9, -14.6], "rev-vdW-DF2": [-25.6, -20.7, -17.3, -14.9], "optB88-vdW": [-25.9, -20.9, -17.5, -15.1], "spread": [0.9, 0.7, 0.6, 0.5]}}]}, "notes_on_the_results": {"doubts": ["In 2 PC₆H₆O₃* → PC₆H₆O₂* + PC₆H₅O₃* + HO* nothing was followed to the gas. Its products lie where the path ended, which may be far above their lowest places. So the molecule may decompose nearly as fast as it crosses that top."]}, "run_times": ["r²SCAN+rVV10 relaxation, with the learned potential PET-MAD choosing the steps (220 atoms): 664 s on 16 vCPUs (Intel Xeon).", "r²SCAN+rVV10 single point, with a search for lower electronic states, 4 runs (220 atoms): 2,591 to 4,568 s each on 16 vCPUs (Intel Xeon).", "search for the step's paths with the learned potential PET-MAD and D3(BJ) (220 atoms): 6,504 s on 32 vCPUs (AMD EPYC).", "r²SCAN+rVV10 search for saddles and their ends in the DFT code, with the learned potential PET-MAD choosing the steps (220 atoms): 10,169 s on 16 vCPUs (Intel Xeon).", "rev-vdW-DF2 single point, with a search for lower electronic states (220 atoms): 1,379 s on 16 vCPUs (Intel Xeon).", "optB88-vdW single point, with a search for lower electronic states (220 atoms): 1,098 s on 16 vCPUs (AMD EPYC).", "RPBE single point, with a search for lower electronic states (220 atoms): 2,304 s on 16 vCPUs (Intel Xeon).", "rev-vdW-DF2 single points on 2 structures in the DFT code, with a search for lower electronic states (220 atoms): 5,909 s on 16 vCPUs (Intel Xeon).", "optB88-vdW single points on 2 structures in the DFT code, with a search for lower electronic states (220 atoms): 7,601 s on 16 vCPUs (Intel Xeon).", "RPBE single points on 2 structures in the DFT code, with a search for lower electronic states (220 atoms): 2,887 s on 16 vCPUs (Intel Xeon).", "r²SCAN+rVV10 force constants by finite differences in the DFT code, 4 runs (220 atoms): 1,675 to 9,160 s each on 16 vCPUs (AMD EPYC, Intel Xeon)."]}